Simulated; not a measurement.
{"formula": "GeV3O9", "space_group": "Cc", "property": "electric field gradients and quadrupole couplings", "method": {"name": "r²SCAN+U (U = 1 eV on V)", "program": "dft", "known_error": "In our tests on 74 crystals, none a known magnet or with a U, 83 quadrupole couplings lay typically 10% from the measured ones, but small ones can be far off, and in four salts with nearly degenerate d orbitals Fe's Mössbauer splittings were mostly 1.6 to 3 times too large."}, "notes": ["The gradients are for atoms at rest. Vzz is the tensor's principal value of largest size. A coupling is the size of eQVzz/h, for the isotope's tabulated quadrupole moment Q (Stone, IAEA, INDC(NDS)-0833, 2021). A site's number counts its element's sites in the structure's order.", "The gradients are those of the magnetic state, whose order, uneven filling of the orbitals or slight distortion can give a site a gradient or an asymmetry that the structure's symmetry forbids. Where it makes a site's atoms differ, the largest is given. An NQR line leaves out the hyperfine field of that order, which would split it.", "The remaining notes are on the crystal's structure and ground state.", "r²SCAN+U can choose the wrong magnetic order, or give one to a crystal that really has none.", "A U can give moments to a compound with one d electron that really has none, as it does the metal SrVO₃, and VO₂, whose ions really pair."], "caution": "The crystal's structure or ground state is in some doubt; see the notes after the results.", "values": {"sites": {"Ge": {"Vzz_1e21_V_per_m2": 2.41, "asymmetry": 0.31, "isotope": "73Ge", "quadrupole_coupling_size_MHz": 11.4, "highest_NQR_line_MHz": 1.89}, "V1": {"Vzz_1e21_V_per_m2": -4.81, "asymmetry": 0.55, "Vzz_axis": "at 69° to its shortest bond (to O)", "isotope": "51V", "quadrupole_coupling_size_MHz": 6.04, "highest_NQR_line_MHz": 1.25}, "V2": {"Vzz_1e21_V_per_m2": 4.03, "asymmetry": 0.54, "Vzz_axis": "at 51° to its shortest bond (to O)", "isotope": "51V", "quadrupole_coupling_size_MHz": 5.07, "highest_NQR_line_MHz": 1.05}, "V3": {"Vzz_1e21_V_per_m2": 2.68, "asymmetry": 0.37, "Vzz_axis": "at 80° to its shortest bond (to O)", "isotope": "51V", "quadrupole_coupling_size_MHz": 3.36, "highest_NQR_line_MHz": 0.711}, "O1": {"Vzz_1e21_V_per_m2": 6.11, "asymmetry": 0.4, "isotope": "17O", "quadrupole_coupling_size_MHz": 3.78, "highest_NQR_line_MHz": 1.1}, "O2": {"Vzz_1e21_V_per_m2": 6.38, "asymmetry": 0.58, "isotope": "17O", "quadrupole_coupling_size_MHz": 3.95, "highest_NQR_line_MHz": 1.12}, "O3": {"Vzz_1e21_V_per_m2": 7.06, "asymmetry": 0.4, "isotope": "17O", "quadrupole_coupling_size_MHz": 4.37, "highest_NQR_line_MHz": 1.27}, "O4": {"Vzz_1e21_V_per_m2": 4.0, "asymmetry": 0.29, "isotope": "17O", "quadrupole_coupling_size_MHz": 2.47, "highest_NQR_line_MHz": 0.73}, "O5": {"Vzz_1e21_V_per_m2": 3.88, "asymmetry": 0.8, "isotope": "17O", "quadrupole_coupling_size_MHz": 2.4, "highest_NQR_line_MHz": 0.657}, "O6": {"Vzz_1e21_V_per_m2": 4.46, "asymmetry": 0.22, "isotope": "17O", "quadrupole_coupling_size_MHz": 2.76, "highest_NQR_line_MHz": 0.821}, "O7": {"Vzz_1e21_V_per_m2": 7.28, "asymmetry": 0.24, "isotope": "17O", "quadrupole_coupling_size_MHz": 4.51, "highest_NQR_line_MHz": 1.34}, "O8": {"Vzz_1e21_V_per_m2": 6.48, "asymmetry": 0.49, "isotope": "17O", "quadrupole_coupling_size_MHz": 4.01, "highest_NQR_line_MHz": 1.15}, "O9": {"Vzz_1e21_V_per_m2": 6.31, "asymmetry": 0.19, "isotope": "17O", "quadrupole_coupling_size_MHz": 3.91, "highest_NQR_line_MHz": 1.16}}}, "structure": {"cell": {"a": 13.851, "b": 6.866, "c": 9.884, "beta": 126.35}, "sites": [["Ge", "4a", 0, 0.2456, 0], ["V", "4a", 0.1199, 0.4023, 0.8116], ["V", "4a", 0.2525, 0.0196, 0.7529], ["V", "4a", 0.3738, 0.3994, 0.6811], ["O", "4a", 0.0108, 0.3586, 0.8379], ["O", "4a", 0.0848, 0.4554, 0.1475], ["O", "4a", 0.144, 0.1157, 0.0877], ["O", "4a", 0.188, 0.1707, 0.8139], ["O", "4a", 0.2508, 0.499, 0.504], ["O", "4a", 0.3257, 0.1645, 0.6955], ["O", "4a", 0.3542, 0.1287, 0.4131], ["O", "4a", 0.4156, 0.4678, 0.3511], ["O", "4a", 0.4866, 0.3719, 0.661]], "relaxed_in": "r²SCAN+U (U = 1 eV on V)", "starting_structure": "a calculated one from the Alexandria database"}, "ground_state": {"method": "r²SCAN+U", "program": "dft", "energy_above_hull_meV_per_atom": 54, "magnetic_order": "ferromagnetic", "kind_of_order_is_decided_in_this_method": false}, "notes_on_the_results": {"notes": ["By Löwdin's projections, V1's d orbitals hold 3.21 electrons, and dxy + dx²−y² − (dxz + dyz)/2 − dz² is −0.24, with z along the axis of Vzz; V2's d orbitals hold 3.20 electrons, and dxy + dx²−y² − (dxz + dyz)/2 − dz² is +0.14, with z along the axis of Vzz; V3's d orbitals hold 3.21 electrons, and dxy + dx²−y² − (dxz + dyz)/2 − dz² is +0.05, with z along the axis of Vzz. These counts move charge from anions to cations, so they compare only between sites with like neighbours, and to about 0.03 electron. A positive imbalance makes Vzz more positive, but uneven p orbitals, which aren't counted, often outweigh it.", "The remaining notes are on the crystal's structure and ground state.", "The magnetic order is undecided, since the lowest states are too close to rank with confidence.", "The electrons with a U may settle in several states, and this is the lowest that a search found in this cell."]}, "run_times": {"this_property": ["r²SCAN+U single point with electric field gradients (26 atoms, 108 k-points, spin-polarised): 55 s on 16 vCPUs (AMD EPYC).", "r²SCAN+U single point (26 atoms, 108 k-points, spin-polarised): 58 s on 16 vCPUs (AMD EPYC).", "Together these used 30 vCPU-minutes."]}}